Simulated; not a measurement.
{"material": "amorphous SiO₂/largely crystalline HfO₂ with an oxide layer of 50% C and 50% Dy", "family": "dipole layers between amorphous silica and largely crystalline hafnia", "design": {"dopant": "Dy", "codopant": "C", "share": 50}, "added_cations_1e14_per_cm2": {"C": 3.63, "Dy": 3.63}, "method": "Learned potentials made this structure. NEP89 quenched the two films, and PET-MAD relaxed them, and then, with every mass set to 25 u, melted the middle of the stack at 5000 K, held it at 3200 K for 4.5 ps, cooled it to 1400 K in 9 ps and then to 100 K, and relaxed it. r²SCAN in our DFT code at 500 eV (PAW, Γ point, dipole correction) then relaxed it for up to 12 steps, towards 0.12 eV/Å. Atoms tagged 0 stayed where the potentials put them, and those tagged 2 moved as one body. The undoped stacks' and crystalline oxides' values were calculated beforehand in our DFT code, with the same PAW files. A threshold shift is the vacuum step of a blank, which is the same stack with a layer of HfO₂, less this stack's. The learned potential is poor for open 4f shells, so it melted Y in place of Dy, and only the DFT relaxation tells the two apart. There Dy is trivalent, with its 4f electrons held in the core, so their levels are left out of the gap. In trials with C alone, no chain of bonds joined the silica to the hafnia in 12 of 16 cells. The shift of such a cell is that of two separate faces with the oxide between them, and not of a bonded gate stack. About half of the carbon was free CO₂.", "check_against_measurements": "This method missed its check: for six elements, differences between mean shifts were 0.32 V off, where 0.25 was allowed and predicting no change gives 0.44. That supports a large change's direction, and not its size. The other quantities are unchecked. No measured shift was compared for C. Measured with Dy alone, in other stacks: about −0.25 V from a 1 nm cap, of which an unknown share reached the interface (Van Elshocht et al., Journal of Vacuum Science and Technology B 27, 209, 2009).", "limits": "There is no silicon channel, gate metal or fixed charge, and the layer was put at the interface by hand. The potentials have no explicit long-range electrostatics. PET-MAD's energies favour large dipoles more than r²SCAN's do, so it probably exaggerates differences between layers. The slab's free faces can set its gap. The melt's height is fixed by an assumed volume for each oxide, which the added thickness mostly repeats.", "note": "This is one small glass. Its step scatters from glass to glass by 0.6 to 1.2 V, depending on the layer, so only the mean of many is a prediction. A state's shares are as our DFT code divides it among the atoms, and another division would give other shares.", "caution": "Some of these results are doubtful; see the notes after them.", "zero_of_the_shifts": "The blank only adds HfO₂ to HfO₂, which should shift nothing, yet its vacuum step lies 0.26 ± 0.05 V from that of the stack with no layer, for an unknown cause. So the zero of these shifts is unsure by about that much, and those from the blank were mostly more negative than the measured ones.", "threshold_shift_of_all_cells_V": {"mean": -0.302, "standard_error": 0.087, "cells": 124, "mean_from_the_stack_with_no_layer": -0.033}, "r2SCAN": {"vacuum_step_hafnia_less_silica_eV": 0.366, "slab_gap_eV": 3.526, "highest_filled_state_shares": {"Si": 0.0, "O": 0.95, "Hf": 0.05, "C": 0.0, "Dy": 0.0}, "lowest_empty_state_shares": {"Si": 0.15, "O": 0.68, "Hf": 0.07, "C": 0.02, "Dy": 0.08}, "threshold_shift_V": -1.846, "largest_force_left_eV_per_angstrom": 0.574, "dopants": {"C": {"effective_coordination_number": 2.46, "oxygen_bond_angstrom": 1.222, "share_of_its_oxygens_on_Si": 0.1, "share_of_its_oxygens_on_Hf": 0.3}, "Dy": {"effective_coordination_number": 5.49, "oxygen_bond_angstrom": 2.272, "share_of_its_oxygens_on_Si": 0.41, "share_of_its_oxygens_on_Hf": 0.64}}, "Si_O_Si_bridges": 42, "oxygens_on_one_Si": 11, "O_O_bonds": 0}, "structure_from_the_learned_potentials": {"cell_angstrom": [10.5, 10.5, 30.0], "elements": "Si O Si O O O O O O Si O O Si O O O Si O O O Si O O O Si O O O O O Si O Si Si Si Si Si Si O O O O O Si Si O O O Si O O Si O Si Si O O Si O Si O O O O Si O O O O O Si O O Hf O O O O O O O O Hf Hf O Hf O O Hf O O O O O O O O O Hf Hf Hf Hf Hf Hf Hf O Hf O O O O O Hf Hf Hf Hf O O O Hf O O O Hf O O O Hf O O O O O Hf Hf O O O O Hf O Hf O O O C C Dy O O O O Dy Dy O O C O O O O C O Dy O O", "tags": "0010100110000100011111110000010100001110001101101101011001100100011011102112212211121121212121122212121112211112112122112222112222121221121212211111111111111111111111", "positions_angstrom": [[4.132, 8.754, 6.014], [2.688, 8.373, 5.312], [1.636, 8.378, 13.074], [7.721, 10.191, 6.375], [7.888, 7.778, 14.795], [3.812, 10.216, 6.622], [1.936, 1.716, 6.133], [4.183, 2.886, 10.324], [4.9, 8.828, 11.96], [5.612, 3.394, 6.726], [0.353, 2.418, 8.222], [10.269, 0.332, 6.728], [8.254, 7.881, 8.55], [9.532, 2.944, 10.362], [8.756, 3.938, 7.985], [3.432, 5.638, 8.432], [9.342, 2.672, 8.816], [1.927, 1.516, 10.772], [1.006, 7.121, 12.346], [6.731, 2.58, 10.699], [3.754, 9.201, 10.97], [5.941, 5.097, 10.366], [5.809, 3.515, 12.964], [1.54, 6.084, 10.08], [0.407, 1.832, 6.684], [3.043, 1.366, 8.402], [9.001, 9.326, 8.532], [4.945, 4.82, 6.303], [0.233, 7.231, 5.634], [2.23, 9.575, 11.938], [9.237, 6.753, 6.072], [3.288, 8.047, 9.942], [8.638, 3.799, 6.358], [2.546, 6.866, 9.057], [3.883, 5.871, 6.877], [1.753, 7.31, 6.16], [1.487, 5.68, 11.674], [6.924, 2.52, 12.334], [4.07, 0.157, 10.361], [9.83, 2.774, 5.857], [2.514, 5.866, 5.982], [5.71, 3.415, 8.33], [2.902, 5.309, 12.313], [1.857, 0.812, 12.211], [7.04, 8.724, 6.156], [8.462, 3.024, 12.657], [2.94, 8.034, 13.926], [8.46, 1.379, 8.338], [5.646, 3.54, 9.928], [0.538, 9.076, 13.974], [4.424, 7.41, 6.902], [9.344, 3.951, 11.604], [5.634, 8.903, 5.352], [7.116, 6.119, 10.992], [10.1, 10.412, 13.949], [9.16, 6.843, 7.695], [8.917, 5.226, 5.644], [3.337, 1.554, 9.944], [7.702, 7.303, 9.98], [3.354, 1.25, 6.834], [6.888, 8.104, 7.678], [0.312, 4.56, 11.996], [7.098, 3.296, 6.061], [4.581, 2.198, 6.322], [8.854, 0.055, 7.488], [3.044, 1.349, 13.12], [5.132, 9.553, 14.729], [1.863, 7.658, 7.779], [8.438, 5.216, 11.224], [6.525, 6.697, 12.378], [4.096, 8.338, 15.017], [8.114, 7.74, 5.41], [9.206, 1.59, 24.633], [6.756, 1.626, 19.319], [7.922, 4.905, 21.034], [6.397, 1.588, 24.684], [9.207, 5.092, 24.631], [8.263, 8.795, 20.939], [1.467, 3.339, 22.872], [3.963, 8.588, 24.634], [6.113, 8.645, 17.334], [0.122, 7.076, 18.75], [4.862, 10.342, 17.187], [0.002, 10.337, 24.26], [5.535, 3.33, 19.09], [4.051, 3.388, 20.563], [3.958, 1.595, 24.629], [5.329, 5.063, 20.743], [7.835, 1.589, 23.161], [5.439, 8.587, 20.865], [3.998, 6.838, 22.675], [3.243, 10.413, 18.653], [9.213, 8.59, 24.634], [4.267, 3.718, 14.904], [8.157, 10.47, 18.983], [3.954, 5.092, 24.635], [6.396, 5.088, 24.685], [3.992, 3.346, 22.675], [6.802, 4.963, 19.321], [5.252, 6.839, 24.26], [6.933, 8.716, 19.45], [2.586, 5.09, 23.159], [9.29, 3.487, 20.539], [9.413, 10.486, 20.536], [4.226, 6.786, 20.615], [6.718, 3.339, 22.871], [0.004, 6.839, 24.256], [4.86, 6.89, 15.152], [0.669, 10.035, 19.69], [8.052, 3.273, 18.969], [0.068, 1.963, 20.163], [9.244, 3.338, 22.677], [4.975, 6.96, 17.349], [4.605, 1.941, 14.124], [7.834, 5.089, 23.16], [4.219, 10.274, 20.628], [9.246, 10.338, 22.676], [1.148, 5.09, 24.682], [0.318, 4.084, 15.788], [1.705, 1.363, 19.217], [1.147, 1.588, 24.688], [6.404, 8.59, 24.686], [6.721, 10.338, 22.868], [5.247, 3.339, 24.258], [2.866, 8.567, 20.874], [2.313, 4.831, 16.699], [6.722, 6.84, 22.874], [5.254, 10.337, 24.259], [1.471, 10.34, 22.872], [3.997, 10.336, 22.677], [8.625, 10.115, 13.512], [9.247, 6.84, 22.674], [4.036, 1.246, 15.895], [2.59, 8.59, 23.16], [2.583, 1.59, 23.161], [2.758, 1.463, 20.996], [2.883, 5.097, 21.025], [1.473, 6.841, 22.866], [6.025, 6.884, 19.181], [10.498, 3.338, 24.26], [0.888, 1.262, 17.25], [7.839, 8.589, 23.162], [1.154, 8.588, 24.683], [8.126, 1.634, 21.02], [3.472, 6.944, 18.682], [9.791, 6.152, 19.026], [0.514, 0.274, 16.536], [1.801, 8.484, 18.65], [3.548, 8.601, 16.532], [0.746, 9.58, 16.797], [5.708, 5.137, 17.305], [2.963, 2.924, 18.794], [4.48, 3.245, 17.122], [6.656, 9.262, 13.164], [10.231, 5.038, 19.52], [10.311, 0.618, 15.436], [1.307, 4.449, 16.248], [5.293, 1.582, 20.79], [5.668, 10.29, 19.143], [8.538, 6.324, 18.777], [8.413, 5.682, 15.618], [8.153, 6.722, 15.204], [6.027, 1.495, 17.358], [4.749, 5.384, 13.396], [6.342, 1.134, 13.032], [0.401, 0.864, 12.858]]}, "structure_after_r2SCAN": {"cell_angstrom": [10.5, 10.5, 30.0], "elements": "Si O Si O O O O O O Si O O Si O O O Si O O O Si O O O Si O O O O O Si O Si Si Si Si Si Si O O O O O Si Si O O O Si O O Si O Si Si O O Si O Si O O O O Si O O O O O Si O O Hf O O O O O O O O Hf Hf O Hf O O Hf O O O O O O O O O Hf Hf Hf Hf Hf Hf Hf O Hf O O O O O Hf Hf Hf Hf O O O Hf O O O Hf O O O Hf O O O O O Hf Hf O O O O Hf O Hf O O O C C Dy O O O O Dy Dy O O C O O O O C O Dy O O", "tags": "0010100110000100011111110000010100001110001101101101011001100100011011102112212211121121212121122212121112211112112122112222112222121221121212211111111111111111111111", "positions_angstrom": [[4.132, 8.754, 6.014], [2.688, 8.373, 5.312], [1.641, 8.39, 13.07], [7.721, 10.191, 6.375], [7.987, 7.685, 14.656], [3.812, 10.216, 6.622], [1.936, 1.716, 6.133], [4.242, 2.851, 10.338], [4.904, 8.781, 11.949], [5.612, 3.394, 6.726], [0.353, 2.418, 8.222], [10.269, 0.332, 6.728], [8.254, 7.881, 8.55], [9.578, 2.946, 10.348], [8.756, 3.938, 7.985], [3.432, 5.638, 8.432], [9.342, 2.672, 8.816], [1.959, 1.507, 10.752], [1.065, 7.105, 12.346], [6.818, 2.591, 10.64], [3.764, 9.186, 10.967], [5.994, 5.098, 10.347], [5.906, 3.575, 12.866], [1.517, 6.094, 10.052], [0.407, 1.832, 6.684], [3.043, 1.366, 8.402], [9.001, 9.326, 8.532], [4.945, 4.82, 6.303], [0.233, 7.231, 5.634], [2.246, 9.568, 11.914], [9.237, 6.753, 6.072], [3.297, 8.04, 9.925], [8.638, 3.799, 6.358], [2.546, 6.866, 9.057], [3.883, 5.871, 6.877], [1.753, 7.31, 6.16], [1.532, 5.682, 11.647], [6.998, 2.532, 12.284], [4.098, 0.131, 10.339], [9.83, 2.774, 5.857], [2.514, 5.866, 5.982], [5.71, 3.415, 8.33], [2.98, 5.329, 12.204], [1.868, 0.804, 12.192], [7.04, 8.724, 6.156], [8.532, 3.01, 12.633], [2.926, 8.107, 13.966], [8.46, 1.379, 8.338], [5.69, 3.536, 9.929], [0.488, 9.069, 13.9], [4.424, 7.41, 6.902], [9.409, 3.949, 11.599], [5.634, 8.903, 5.352], [7.179, 6.106, 10.977], [10.117, 10.448, 13.942], [9.16, 6.843, 7.695], [8.917, 5.226, 5.644], [3.373, 1.537, 9.944], [7.736, 7.303, 9.97], [3.354, 1.25, 6.834], [6.888, 8.104, 7.678], [0.376, 4.551, 11.983], [7.098, 3.296, 6.061], [4.581, 2.198, 6.322], [8.854, 0.055, 7.488], [3.049, 1.326, 13.107], [5.169, 9.679, 14.611], [1.863, 7.658, 7.779], [8.505, 5.212, 11.195], [6.614, 6.715, 12.347], [4.174, 8.438, 14.943], [8.114, 7.74, 5.41], [9.618, 1.755, 24.419], [7.135, 1.79, 19.092], [8.354, 5.074, 20.784], [6.809, 1.752, 24.469], [9.619, 5.257, 24.416], [8.656, 8.953, 20.701], [1.879, 3.503, 22.657], [4.375, 8.753, 24.42], [6.42, 8.828, 17.068], [0.605, 7.085, 18.404], [5.171, 10.494, 17.012], [0.414, 10.502, 24.046], [5.932, 3.513, 18.866], [4.455, 3.57, 20.351], [4.37, 1.76, 24.415], [5.769, 5.234, 20.515], [8.247, 1.754, 22.946], [5.856, 8.745, 20.647], [4.41, 7.002, 22.46], [3.596, 10.571, 18.466], [9.625, 8.755, 24.42], [4.302, 3.841, 14.737], [8.539, 10.636, 18.757], [4.366, 5.257, 24.42], [6.808, 5.253, 24.47], [4.404, 3.51, 22.46], [7.248, 5.115, 19.082], [5.664, 7.004, 24.046], [7.322, 8.9, 19.231], [2.998, 5.255, 22.944], [9.679, 3.613, 20.333], [9.799, 10.652, 20.325], [4.677, 6.942, 20.431], [7.13, 3.504, 22.656], [0.416, 7.004, 24.041], [5.02, 7.038, 14.963], [1.044, 10.171, 19.48], [8.454, 3.403, 18.743], [0.459, 2.089, 19.988], [9.656, 3.502, 22.462], [5.347, 7.101, 17.172], [4.643, 2.05, 13.99], [8.246, 5.254, 22.946], [4.606, 10.434, 20.425], [9.658, 10.502, 22.462], [1.56, 5.254, 24.467], [0.582, 4.73, 16.032], [2.082, 1.512, 19.021], [1.559, 1.753, 24.473], [6.816, 8.755, 24.471], [7.133, 10.503, 22.654], [5.659, 3.504, 24.044], [3.273, 8.736, 20.656], [2.759, 5.251, 16.651], [7.134, 7.005, 22.659], [5.666, 10.502, 24.044], [1.883, 10.504, 22.658], [4.409, 10.5, 22.463], [8.622, 10.184, 13.555], [9.659, 7.005, 22.46], [4.269, 1.411, 15.78], [3.002, 8.755, 22.946], [2.995, 1.754, 22.946], [3.156, 1.619, 20.774], [3.316, 5.256, 20.809], [1.885, 7.006, 22.652], [6.508, 7.047, 18.911], [10.91, 3.502, 24.046], [1.16, 1.374, 17.081], [8.251, 8.754, 22.947], [1.566, 8.752, 24.469], [8.505, 1.795, 20.798], [3.912, 7.077, 18.539], [10.261, 6.175, 18.703], [0.761, 0.362, 16.42], [2.197, 8.598, 18.483], [3.77, 8.688, 16.487], [1.075, 9.682, 16.646], [6.077, 5.288, 17.023], [3.34, 3.075, 18.577], [4.834, 3.395, 16.949], [6.699, 9.27, 13.14], [10.687, 5.091, 19.269], [10.423, 0.66, 15.394], [1.659, 4.984, 16.358], [5.696, 1.747, 20.561], [6.038, 10.449, 18.922], [9.016, 6.329, 18.413], [8.456, 5.411, 14.676], [8.218, 6.535, 14.652], [6.328, 1.655, 17.139], [4.818, 5.464, 13.311], [6.369, 1.16, 12.936], [0.402, 0.856, 12.798]]}, "notes_on_the_results": {"known_limit": "Where our DFT code holds a lanthanide's 4f shell in the core, it uses pslibrary's PAW files with an added f projector. That projector was set by agreement with VASP, so a repeat in VASP isn't wholly independent. "}, "run_times": ["melt and quench of 2 cells with the learned potential PET-MAD, 64 runs (166 atoms): 3,417 to 6,874 s each on 4 vCPUs (AMD EPYC, Intel Xeon).", "r²SCAN relaxation in our DFT code, 124 runs (166 atoms): 164 to 922 s each on 16 vCPUs (AMD EPYC, Intel Xeon).", "HSE06 single point in our DFT code, 4 runs (166 atoms): 474 to 797 s each on 16 vCPUs (AMD EPYC, Intel Xeon)."]}